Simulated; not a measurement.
{"formula": "SnS2", "space_group": "P-3m1", "property": "relaxed structure and ground state", "method": {"name": "PBEsol", "program": "dft", "in_general": "The crystal is relaxed with density functional theory in a plane-wave PAW code, using PBEsol, a GGA functional, with spin. DFT starts from a learned potential's guess (PET-MAD or PET-OMat) where that lies near the starting structure, and from the starting structure too where the guess goes far. A few collinear magnetic orders are tried wherever a moment survives, and the relaxation keeps the starting symmetry unless such an order lowers it. All this is at 0 K, for perfectly ordered crystals, without zero-point energy, spin–orbit coupling, a Hubbard U or long-range dispersion forces."}, "values": {"volume_Å3_per_atom": 23.36, "density_g_per_cm3": 4.33, "formation_energy_eV_per_atom": -0.424, "band_gap_eV": 1.41, "least_direct_gap_eV": 1.79, "magnetic_order": "none"}, "structure": {"cell": {"a": 3.651, "c": 6.071}, "sites": [["Sn", "1a", 0, 0, 0], ["S", "2d", "1/3", "2/3", 0.2428]], "relaxed_in": "PBEsol", "starting_structure": "a measured one from the Crystallography Open Database", "before_relaxation": {"space_group": "P-3m1", "cell": {"a": 3.646, "c": 5.893}, "sites": [["Sn", "1a", 0, 0, 0], ["S", "2d", "1/3", "2/3", 0.2473]]}}, "measured": ["Measured at 294 K: a = 3.646 Å and c = 5.893 Å (Dalton transactions, 2016; COD 7038079). The relaxed volume is 3.3% larger. In the measured cell, the relaxed fractional coordinates put every atom within 0.03 Å of its measured place."], "notes_on_the_results": {"notes": ["Relaxed SnS₂: space group P-3m1, 3 atoms in the primitive cell, 23.36 Å³ per atom, 4.33 g/cm³", "Neighbours: Sn has 6 S at 2.57 Å [SnS₆ octahedron]. S has 3 Sn at 2.57 Å. The shortest Sn–Sn distance is 3.65 Å.", "The strongest bonds, judged by their lengths, form layers, and the shortest contact between those is S–S at 3.77 Å.", "Formation energy: −0.424 eV per atom, from white Sn (space group I4_1/amd; PBEsol puts this form 26 meV per atom lower than grey Sn) and orthorhombic S₈ (space group Fddd).", "Magnetism: no moments survive from a start with parallel spins.", "Band gap (PBEsol): 1.41 eV, indirect, from a point near k = (0.15, 0, 0.14) to a point near k = (0, 0.47, 0.33). The least direct gap is 1.79 eV, at a point near k = (0, 0.46, 0.26). Here k is in the reciprocal axes of the conventional cell."]}, "run_times": {"this_calculation": ["The learned potential PET-MAD, first guess at the structure, which DFT may not use (3 atoms): 9 s on 4 vCPUs (Intel Xeon).", "PBEsol single point (3 atoms, 144 k-points, spin-polarised): 2 s on 4 vCPUs (Intel Xeon).", "PBEsol relaxation, 2 runs (3 atoms): 4 s (144 k-points, 8 steps) and 7 s (600 k-points, 7 steps) on 4 vCPUs (Intel Xeon).", "PBEsol single point with band energies, 4 runs (3 atoms, 196 k-points): from 1 s (bands at 31 k-points) to 2 s (bands at 127 k-points) on 4 vCPUs (Intel Xeon), summing to 5 s.", "Together these used 1.8 vCPU-minutes."]}}